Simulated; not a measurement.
{"formula": "La2Pt3GaGe4", "space_group": "P-4m2", "property": "electric field gradients and quadrupole couplings", "method": {"name": "r²SCAN", "program": "dft", "known_error": "These runs use's own PAW data, which differ from the ground state's."}, "notes": ["The gradients are for atoms at rest. Vzz is the tensor's principal value of largest size. A coupling is the size of eQVzz/h, for the isotope's tabulated quadrupole moment Q (Stone, IAEA, INDC(NDS)-0833, 2021). A site's number counts its element's sites in the structure's order.", "Spin–orbit coupling is left out, which can move the gradients at and beside Pt. In our tests it moved some heavy elements' by next to nothing, and Bi's in Bi₂Se₃ by over half."], "caution": "Some of these results are doubtful; see the notes after them.", "values": {"sites": {"La": {"Vzz_1e21_V_per_m2": 4.22, "asymmetry": 1.0, "isotope": "139La", "quadrupole_coupling_size_MHz": 21.0, "highest_NQR_line_MHz": 4.02}, "Pt1": {"Vzz_1e21_V_per_m2": -16.8, "asymmetry": 0.0, "Vzz_axis": "along c"}, "Pt2": {"Vzz_1e21_V_per_m2": -4.27, "asymmetry": 0.16, "Vzz_axis": "along c (towards a neighbouring Ge)"}, "Ga": {"Vzz_1e21_V_per_m2": -7.66, "asymmetry": 0.0, "isotope": "69Ga", "quadrupole_coupling_size_MHz": 31.7, "highest_NQR_line_MHz": 15.8}, "Ge1": {"Vzz_1e21_V_per_m2": -7.09, "asymmetry": 0.0, "isotope": "73Ge", "quadrupole_coupling_size_MHz": 33.6, "highest_NQR_line_MHz": 5.6}, "Ge2": {"Vzz_1e21_V_per_m2": -7.43, "asymmetry": 0.0, "isotope": "73Ge", "quadrupole_coupling_size_MHz": 35.2, "highest_NQR_line_MHz": 5.87}, "Ge3": {"Vzz_1e21_V_per_m2": 5.05, "asymmetry": 0.42, "isotope": "73Ge", "quadrupole_coupling_size_MHz": 23.9, "highest_NQR_line_MHz": 3.93}}}, "structure": {"cell": {"a": 4.383, "c": 10.218}, "sites": [["La", "2g", 0, 0.5, 0.2534], ["Pt", "1a", 0, 0, 0], ["Pt", "2g", 0, 0.5, 0.6202], ["Ga", "1b", 0.5, 0.5, 0], ["Ge", "1c", 0.5, 0.5, 0.5], ["Ge", "1d", 0, 0, 0.5], ["Ge", "2g", 0, 0.5, 0.8629]], "relaxed_in": "r²SCAN", "starting_structure": "a calculated one from the Alexandria database"}, "ground_state": {"method": "r²SCAN", "program": "dft", "energy_above_hull_meV_per_atom": 13, "magnetic_order": "none"}, "notes_on_the_results": {"notes": ["By Löwdin's projections in the DFT code, Pt1's d orbitals hold 9.02 electrons, and dxy + dx²−y² − (dxz + dyz)/2 − dz² is +0.01, with z along the axis of Vzz; Pt2's d orbitals hold 8.92 electrons, and dxy + dx²−y² − (dxz + dyz)/2 − dz² is −0.06, with z along the axis of Vzz. These counts move charge from anions to cations, so they compare only between sites with like neighbours, and to about 0.03 electron. A positive imbalance makes Vzz more positive, but uneven p orbitals, which aren't counted, often outweigh it.", "The gradient at Pt1 and Pt2 is what is left of large parts that cancel.", "At La, Ga, Ge1, Ge2 and Ge3, a coarser mesh of k-points may change the gradient by up to a quarter, or by 0.04 × 10²¹ V/m² where it is small.", "We haven't compared a gradient at Pt1 and Pt2 with measurement, so the known error doesn't cover it.", "Where the asymmetry is near 1, Vzz's sign and axis say little."]}, "run_times": {"this_property": ["r²SCAN single point with electric field gradients (10 atoms, 2,028 k-points): 1.9 min on 4 vCPUs (Intel Xeon).", "r²SCAN single point with electric field gradients on a coarser k-mesh as a check (10 atoms, 968 k-points): 1.9 min on 4 vCPUs (Intel Xeon).", "r²SCAN single point (10 atoms, 432 k-points): 40 s on 4 vCPUs (AMD EPYC).", "Together these used 18 vCPU-minutes."]}}